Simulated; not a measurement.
{"formula": "GaAs", "crystal": "GaAs", "space_group": "F-43m", "property": "how much a point defect lowers the lattice thermal conductivity", "of": {"defect": "Cl between the atoms", "charge": 1, "unpaired_electrons": 0, "masses_amu": {"Cl": 35.4}, "1e20_per_cm3_as_percent_of_the_atoms": 0.23}, "series": ["Defects between the atoms in GaAs, at a charge of +1, as scatterers of heat", "Cl between the atoms in GaAs, at each charge, as a scatterer of heat", "Cl between the atoms in different crystals, at a charge of +1, as a scatterer of heat"], "method": {"programs": "VASP 6.6.1 for the forces, phono3py 4.13 for three-phonon scattering and the Boltzmann equation, FourPhonon 1.3 for four-phonon scattering, and our own scripts for the sum over the three lowest branches, isotope scattering (by Tamura's formula), relaxations, force constants and T-matrix", "steps": ["The defect's spin and starting structure were taken from a separate search of ours in VASP, among several structures. By that search's energies in r²SCAN, set against HSE06's band edges, this is its stable charge for Fermi levels from 0 to 0.97 eV above the valence-band top, in a gap of 1.36 eV.", "It was relaxed in r²SCAN in supercells of 64 and 216 sites, and from r²SCAN's structure in HSE06 and in PBEsol in 64, each at that method's own lattice constants, in a uniform background charge. Since one k-point can distort a defect in the small supercell, r²SCAN relaxed it there with 4 symmetric ones, and the force that one alone then leaves was taken out of the other two methods' relaxations. Its distances and stretching constants are given for the large supercell in r²SCAN, and for the small one in the other two.", "In each of those, force constants were calculated for the guest and its first neighbours, and for any far-moved or spin-bearing atoms and their neighbours, by moves of ±0.02 Å, with symmetry used for equivalent atoms. In r²SCAN's small supercell that was done for the nearest 18 atoms, out to about the second neighbours, and every method takes the outer ones' part from there. HSE06 and PBEsol take the change from the small supercell to the large one from r²SCAN. Further out, to about 11 Å, the change in the force constants comes from the defect's strain and the pure crystal's third-order constants.", "Each phonon's rate of scattering is the T-matrix's, which holds to all orders for one defect in an endless crystal (after Mingo and others, 2010). It's averaged over the defect's orientations, multiplied by the concentration, and added to the phonon's other rates. A rate that is given for a frequency is a weighted mean over the phonons within about 12% of it, each scaled to it as the fourth power (or within about 20% and as the square, for the pure crystal's). So near a sharp resonance it can be far from the rate at that very frequency. Mass and bonds interfere, so their separate parts don't add up to the whole. A resonance here is a frequency at which one scattering channel's phase shift rises through an odd multiple of π/2, where that channel scatters as strongly as it can. It may be sharp or very broad, and is counted only if the shift goes on by at least 0.1π before it falls back. The shifts are found with the crystal's spectrum smoothed over about 0.2% of its highest frequency, so a resonance that needs a sharper feature of that spectrum, such as a flat band's edge, isn't counted. In 200 tests on coarser grids of frequencies and wavevectors, 96% gave the same result within 3%. In the others the lowest resonance moved by up to 60%, or was found on only one grid.", "The pure crystal was relaxed in each method, at 0 K and with no thermal expansion. HSE06's was relaxed in r²SCAN with the hybrid's change in the forces and stress added, as found in a supercell of 64 atoms.", "Its harmonic force constants come from moving each atom by ±0.02 Å, in r²SCAN in a supercell of 216 atoms. HSE06's and PBEsol's are those, plus the method's own difference from r²SCAN in 64 atoms. Each supercell has one k-point, away from Γ, and a cutoff of 420 eV. The host's Ga has its d shell in the PAW core. The dipoles' long-range part has VASP's Born charges in PBEsol, and the electronic permittivity in r²SCAN from our DFT code. It's multiplied by 1.01 in HSE06 and 0.88 in PBEsol, as fitted to their distant force constants.", "Its third- and fourth-order constants were fitted to the forces in small, randomly shaken supercells, in r²SCAN and in PBEsol. HSE06 has no fit of its own. It takes r²SCAN's, with the third order multiplied by 1.03, the ratio of the two methods' cubic forces in one shaken supercell.", "The conductivity is the lattice's alone, with three-phonon, four-phonon and natural isotope scattering, and is a mean over directions unless one is named. Relaxation times were summed over a mesh of 29,791 wavevectors, except in the three lowest branches, which our own script summed over 6,000 distinct ones that crowd towards Γ. There the three- and four-phonon rates are interpolated, with the three-phonon ones near Γ calculated on meshes two and four times as fine. For longer waves than were calculated, both are taken to fall as the square of the frequency. What the full solution of the Boltzmann equation adds to the relaxation times' result was taken from a mesh of 9,261 wavevectors, and the tunnelling between branches was added."], "known_error": "This method missed our pass mark against measurements at 300 K. For 11 impurities that give few free carriers, r²SCAN's added thermal resistivity is typically off by a factor of 1.6, either way, where the mark was 1.5. The worst three are off by 2.5 to 3, and the conductivity itself typically by 22%. Of 21 pairs of their samples that differ clearly, 15 are in the right order. A twelfth impurity gave no result. No interstitial is in that check. It's much worse for dopants that give free carriers. For five in Si, 3C-SiC and GaN, the measured added resistivity is typically four times r²SCAN's, and can be far more, probably because the carriers' own scattering is left out. So these values aren't those of a crystal with that many free carriers. The change in the force constants is cut off beyond the nearest atoms, in every method alike. Against r²SCAN's own forces for a frozen sound wave, on ten dopants, that put the bonds' part of the scattering off by about 10% in the middle of the acoustic band, and by a typical factor of 1.5 (2.7 at worst) at the lowest frequencies tested, either way. Against published calculations of 12 defects, r²SCAN's added resistivity is within 40% for nine. For three shallow dopants it's about two to four times smaller than theirs, which we haven't explained."}, "results": {"r²SCAN": {"mean_conductivity_at_300_K_without_free_carriers_W_per_m_K": {"pure": 43.2, "1e17 per cm³": 43.1, "1e18 per cm³": 42.4, "1e19 per cm³": 37.8, "1e20 per cm³": 23.3, "1e21 per cm³": 10.4}, "defects_per_cm3_that_lower_it_by": {"a tenth": 7.4e+18, "half": 1.3e+20}, "with_1e20_defects_per_cm3": {"fall_at_300_K_percent": 46, "added_thermal_resistivity_at_300_K_m_K_per_kW": 20, "conductivity_at_300_K_with_part_of_the_scattering_W_per_m_K": {"the change of the bonds alone, as if the guest had no mass": 25.6}, "other_conductivities_W_per_m_K": {"at 200 K": {"pure": 70.5, "with_defects": 32.1}, "at 400 K": {"pure": 30.7, "with_defects": 18.5}, "at 600 K": {"pure": 19.0, "with_defects": 13.2}, "with boundaries that limit free paths to 20 nm, at 300 K": {"pure": 7.19, "with_defects": 5.42}, "with boundaries that limit free paths to 100 nm, at 300 K": {"pure": 16.6, "with_defects": 10.1}, "with boundaries that limit free paths to 1000 nm, at 300 K": {"pure": 31.2, "with_defects": 15.9}}, "below_which_half_of_the_heat_is_carried_by_relaxation_times_at_300_K": {"frequency_THz": {"pure": 1.8}, "free_path_nm": {"pure": 190}}, "mean_scattering_rates_of_phonons_at_300_K_per_ns": {"0.5 THz": {"by_the_defects": 0.032, "by_their_bonds_alone": 0.025, "in_the_pure_crystal": 2.2}, "1 THz": {"by_the_defects": 3.0, "by_their_bonds_alone": 0.7, "in_the_pure_crystal": 4.8}, "1.5 THz": {"by_the_defects": 15, "by_their_bonds_alone": 31, "in_the_pure_crystal": 9.0}, "2 THz": {"by_the_defects": 63, "by_their_bonds_alone": 67, "in_the_pure_crystal": 30}, "3 THz": {"by_the_defects": 62, "by_their_bonds_alone": 52, "in_the_pure_crystal": 49}, "4 THz": {"by_the_defects": 30, "by_their_bonds_alone": 15, "in_the_pure_crystal": 85}}}, "lowest_resonance": {"frequency_THz": 1.2}, "the_guest's_neighbours": [{"to": "1 As", "distance_Å": 2.23, "stretching_constant_eV_per_Å2": 9.0}, {"to": "1 Ga", "distance_Å": 2.31, "stretching_constant_eV_per_Å2": 5.9}, {"to": "1 As", "distance_Å": 2.9, "stretching_constant_eV_per_Å2": 2.6}, {"to": "2 Ga", "distance_Å": 3.12, "stretching_constant_eV_per_Å2": 1.2}], "principal_stiffnesses_against_moving_that_atom_alone_eV_per_Å2": {"Cl": [0.8, 5.5, 17.7]}}, "HSE06": {"mean_conductivity_at_300_K_without_free_carriers_W_per_m_K": {"pure": 46.9, "1e17 per cm³": 46.8, "1e18 per cm³": 46.1, "1e19 per cm³": 41.0, "1e20 per cm³": 25.3, "1e21 per cm³": 11.3}, "defects_per_cm3_that_lower_it_by": {"a tenth": 7.4e+18, "half": 1.3e+20}, "with_1e20_defects_per_cm3": {"fall_at_300_K_percent": 46, "added_thermal_resistivity_at_300_K_m_K_per_kW": 18, "conductivity_at_300_K_with_part_of_the_scattering_W_per_m_K": {"the change of the bonds alone, as if the guest had no mass": 27.9}, "other_conductivities_W_per_m_K": {"at 200 K": {"pure": 76.5, "with_defects": 34.8}, "at 400 K": {"pure": 33.4, "with_defects": 20.1}, "at 600 K": {"pure": 20.8, "with_defects": 14.3}, "with boundaries that limit free paths to 20 nm, at 300 K": {"pure": 7.42, "with_defects": 5.62}, "with boundaries that limit free paths to 100 nm, at 300 K": {"pure": 17.3, "with_defects": 10.6}, "with boundaries that limit free paths to 1000 nm, at 300 K": {"pure": 33.3, "with_defects": 17.0}}, "below_which_half_of_the_heat_is_carried_by_relaxation_times_at_300_K": {"frequency_THz": {"pure": 1.8}, "free_path_nm": {"pure": 220}}, "mean_scattering_rates_of_phonons_at_300_K_per_ns": {"0.5 THz": {"by_the_defects": 0.029, "by_their_bonds_alone": 0.022, "in_the_pure_crystal": 1.9}, "1 THz": {"by_the_defects": 2.2, "by_their_bonds_alone": 0.59, "in_the_pure_crystal": 4.4}, "1.5 THz": {"by_the_defects": 15, "by_their_bonds_alone": 20, "in_the_pure_crystal": 7.9}, "2 THz": {"by_the_defects": 59, "by_their_bonds_alone": 65, "in_the_pure_crystal": 27}, "3 THz": {"by_the_defects": 60, "by_their_bonds_alone": 51, "in_the_pure_crystal": 50}, "4 THz": {"by_the_defects": 29, "by_their_bonds_alone": 14, "in_the_pure_crystal": 70}}}, "lowest_resonance": {"frequency_THz": 1.3}, "the_guest's_neighbours": [{"to": "1 As", "distance_Å": 2.23, "stretching_constant_eV_per_Å2": 9.9}, {"to": "1 Ga", "distance_Å": 2.29, "stretching_constant_eV_per_Å2": 6.5}, {"to": "1 As", "stretching_constant_eV_per_Å2": 3.0}, {"to": "2 Ga", "distance_Å": 3.09, "stretching_constant_eV_per_Å2": 1.2}], "principal_stiffnesses_against_moving_that_atom_alone_eV_per_Å2": {"Cl": [0.8, 5.6, 18.9]}}, "PBEsol": {"mean_conductivity_at_300_K_without_free_carriers_W_per_m_K": {"pure": 36.9, "1e17 per cm³": 36.9, "1e18 per cm³": 36.3, "1e19 per cm³": 32.2, "1e20 per cm³": 20.3, "1e21 per cm³": 9.79}, "defects_per_cm3_that_lower_it_by": {"a tenth": 7.1e+18, "half": 1.4e+20}, "with_1e20_defects_per_cm3": {"fall_at_300_K_percent": 45, "added_thermal_resistivity_at_300_K_m_K_per_kW": 22, "conductivity_at_300_K_with_part_of_the_scattering_W_per_m_K": {"the change of the bonds alone, as if the guest had no mass": 22.4}, "other_conductivities_W_per_m_K": {"at 200 K": {"pure": 61.0, "with_defects": 28.5}, "at 400 K": {"pure": 26.2, "with_defects": 16.0}, "at 600 K": {"pure": 16.1, "with_defects": 11.2}, "with boundaries that limit free paths to 20 nm, at 300 K": {"pure": 6.14, "with_defects": 4.7}, "with boundaries that limit free paths to 100 nm, at 300 K": {"pure": 13.6, "with_defects": 8.49}, "with boundaries that limit free paths to 1000 nm, at 300 K": {"pure": 25.8, "with_defects": 13.3}}, "below_which_half_of_the_heat_is_carried_by_relaxation_times_at_300_K": {"frequency_THz": {"pure": 1.6}, "free_path_nm": {"pure": 250}}, "mean_scattering_rates_of_phonons_at_300_K_per_ns": {"0.5 THz": {"by_the_defects": 0.044, "by_their_bonds_alone": 0.035, "in_the_pure_crystal": 1.9}, "1 THz": {"by_the_defects": 7.2, "by_their_bonds_alone": 1.2, "in_the_pure_crystal": 5.0}, "1.5 THz": {"by_the_defects": 28, "by_their_bonds_alone": 60, "in_the_pure_crystal": 11}, "2 THz": {"by_the_defects": 66, "by_their_bonds_alone": 66, "in_the_pure_crystal": 44}, "3 THz": {"by_the_defects": 59, "by_their_bonds_alone": 50, "in_the_pure_crystal": 70}, "4 THz": {"by_the_defects": 22, "by_their_bonds_alone": 29, "in_the_pure_crystal": 130}}}, "lowest_resonance": {"frequency_THz": 1.2}, "the_guest's_neighbours": [{"to": "1 As", "distance_Å": 2.27, "stretching_constant_eV_per_Å2": 7.9}, {"to": "1 Ga", "distance_Å": 2.31, "stretching_constant_eV_per_Å2": 6.1}, {"to": "1 As"}, {"to": "2 Ga", "distance_Å": 3.09, "stretching_constant_eV_per_Å2": 1.1}], "principal_stiffnesses_against_moving_that_atom_alone_eV_per_Å2": {"Cl": [0.8, 5.0, 15.8]}}}, "structure": {"host": {"cell_in_Å": {"r²SCAN": {"a": 5.672}, "HSE06": {"a": 5.667}, "PBEsol": {"a": 5.683}}, "sites_in_r²SCAN": [["Ga", "4a", 0.0, 0.0, 0.0], ["As", "4c", 0.25, 0.25, 0.25]], "starting_structure": "a measured one from the Crystallography Open Database"}, "the_guest's_place_in_r²SCAN_as_fractions_of_the_cell": [0.571, 0.242, 0.929], "nearby_atoms_in_r²SCAN_in_Å_from_the_guest_with_x_along_a_and_y_in_the_plane_of_a_and_b": [["Cl", 0.0, 0.0, 0.0], ["As", 1.55, -0.41, -1.55], ["Ga", -0.88, 1.94, 0.88], ["As", -2.05, 0.11, 2.05], ["Ga", 2.67, -1.57, 0.37], ["Ga", -0.37, -1.57, -2.67], ["As", 1.02, -2.76, 1.79], ["As", -1.79, -2.76, -1.03], ["Ga", -3.25, -1.33, 0.42], ["Ga", -0.42, -1.33, 3.24], ["As", 1.01, 2.99, 1.92], ["As", -1.92, 2.99, -1.01], ["Ga", 2.55, 1.58, -2.55], ["Ga", -0.39, -4.2, 0.39], ["As", 3.84, 0.04, 1.79], ["As", -1.79, 0.04, -3.84], ["Ga", 2.41, 1.44, 3.24], ["Ga", -3.24, 1.44, -2.41]]}, "notes": {"on all the methods": ["These values are for this defect alone, spread at random, with no clusters or precipitates. The higher concentrations may be far more than the crystal can dissolve.", "A charged defect comes with free carriers or with other defects that balance its charge, and their own scattering is left out, as is any heat that carriers conduct. For a shallow dopant, the free carriers can scatter more than the dopant does.", "The charge's pull on the ions is included only within the supercell. In 16 tests in r²SCAN, carrying it on to 11 Å by Coulomb's law typically raised the added resistivity by about 10% (from −4 to +21%), so it's probably a little low here, unless other charges screen that pull. The rates at the lowest frequencies typically rose by half, and at most nearly threefold, while some others fell. In 56 more tests it moved the lowest resonance by over 10% in about a tenth, and at most by a factor of two.", "Spin–orbit coupling is left out.", "In r²SCAN, the added resistivity at 1e20 per cm³ changes by 1.1% without the finest mesh of wavevectors, by relaxation times, and by 1.3% if the second neighbours' own force constants come from the strain alone.", "In the small supercell, one k-point leaves a force of up to 0.25 eV/Å in r²SCAN on the structure that was relaxed with several. So the defect feels its periodic images strongly there, and the other methods' differences from r²SCAN are less sure.", "The pure crystal's own force constants and scattering rates were calculated once beforehand, in 113 core-hours, which the runs below leave out.", "VASP prints its BRMIX warning once in a charged cell's first, rough run, since that starts from neutral atoms' density. That one is harmless."], "on r²SCAN": ["The guest is held so loosely that it would move by 0.27 Å (root mean square) along its softest direction at 300 K, against 0.09 Å in the pure crystal. Harmonic force constants describe that poorly, so these values are rough."], "on HSE06": ["The guest is held so loosely that it would move by 0.27 Å (root mean square) along its softest direction at 300 K, against 0.09 Å in the pure crystal. Harmonic force constants describe that poorly, so these values are rough."], "on PBEsol": ["The guest is held so loosely that it would move by 0.27 Å (root mean square) along its softest direction at 300 K, against 0.10 Å in the pure crystal. Harmonic force constants describe that poorly, so these values are rough."]}, "run_times": ["r²SCAN relaxation in VASP, 2 runs (65 to 217 atoms): 636 to 1,550 s each on 32 vCPUs (AMD EPYC, Intel Xeon).", "r²SCAN relaxation in VASP (65 atoms): 71 s on 16 vCPUs (Intel Xeon).", "r²SCAN force constants in VASP (65 atoms): 2,922 s on 16 vCPUs (AMD EPYC).", "the change in the force constants, and the supercell's stability, 4 runs: 1 to 3 s each on 4 vCPUs (AMD EPYC).", "r²SCAN force constants in VASP, 7 runs (217 atoms): 1,332 to 2,130 s each on 32 vCPUs (AMD EPYC, Intel Xeon).", "the T-matrix, and the Boltzmann equation in phono3py, 3 runs: 340 to 559 s each on 16 vCPUs (AMD EPYC, Intel Xeon).", "the scattering's phase shifts, for any resonances, 3 runs: 66 to 80 s each on 16 vCPUs (AMD EPYC).", "HSE06 relaxation in VASP (65 atoms): 496 s on 16 vCPUs (Intel Xeon).", "HSE06 force constants in VASP, 2 runs (65 atoms): 1,757 to 2,661 s each on 16 vCPUs (Intel Xeon).", "PBEsol relaxation in VASP (65 atoms): 92 s on 16 vCPUs (Intel Xeon).", "PBEsol force constants in VASP (65 atoms): 776 s on 16 vCPUs (Intel Xeon)."]}